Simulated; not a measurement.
{"material": "amorphous Si₀.₇La₀.₃O₁.₈₅ on monolayer WS₂", "family": "amorphous insulators on monolayer channels", "design": {"channel": "WS2", "host": "Si", "guest": "La", "share": 0.3, "nitrogen": 0}, "what": "one periodic stack of amorphous Si₀.₇La₀.₃O₁.₈₅ and monolayer WS₂, with two interfaces", "formula": "La12W12H8O78S24Si28", "method": "A stack is periodic, with one perfect trigonal prismatic sheet of 12 formula units between the two faces of a film of the insulator. The film was melted and quenched alone by the learned potential PET-MAD, with every mass set to 25 u, and four hydrogens on each face, which extra anions balance (two H₂O in an oxide). Restraints kept it within 21 Å, the anions apart, and each hydrogen on an anion near its face. That potential, with D3's dispersion, laid the sheet on the film and set the stack's height. Then r²SCAN+rVV10 relaxed its atoms for up to about eight steps at Γ, and r²SCAN at one other k-point lined up the sheet and the film's middle by the potentials at their atoms. The insulator's edges are medians over 6 cells of the glass alone, which PET-MAD quenched and r²SCAN relaxed. They are from PBE0 with 1/ε∞ of exact exchange, in one snapshot of PET-MAD's zero-point and 300 K vibrations. The sheet is cut from the 2H crystal, as r²SCAN+rVV10 relaxes that. Its edges are the free sheet's in HSE06, each moved as spin–orbit coupling moves r²SCAN's. The code is our DFT code, but for the crystal, the spin–orbit shifts and the glass's ε∞, which are VASP's.", "check_against_measurements": {"summary": "This method failed its check, against 20 barriers for holes by photoemission on MoS₂ and WS₂ of one or more layers. A change of insulator was 1.31 eV off (root mean square), where 0.5 was allowed and predicting no change gives 1.28. The values were 1.0 eV off, and the worst, one each of TiO₂ and ZnO, 2.5 eV. Three changes of channel on silica were 0.95 eV off, against 0.57. Six conduction edges by internal photoemission were from 0.4 eV too low to 1.4 eV too high. These figures are from before hydrogen was tethered to the anions in the melt. The channel's gap, which the barrier for electrons subtracts, is unchecked, as are the density, the permittivity and the bonds.", "properties": {}}, "caveats": ["The barriers rest on the dipoles of the film's faces, which the potential and the assumed amount of hydrogen set, and the standard errors leave that out. The potential feels no long-range field, and nothing keeps a film unpolarised. So a stack's barriers are for the film's middle, between faces whose own can differ by 2 eV. An insulator that is grown on a sheet may meet it quite differently, and its screening of the sheet's gap isn't included.", "A stack has a gap if r²SCAN gives it over 0.3 eV at its one k-point. The others are averaged in, and the mean is unsound if they are the majority.", "By our own rule, a cell is partly crystallised if its cations' strongest Bragg peak is over half a perfect crystal's. Glassy ones have 0.15 to 0.4 of it, and some lie between.", "The hybrid's gaps of these glasses can miss those of real films by about 2 eV either way. Silica's is 9.9 eV against a measured 8.9 (Afanas'ev and Stesmans, 2000).", "The quick quench leaves defects in some films, such as molecules of water, or silicon with under four anions."], "against_photoemission": "This very pair wasn't compared. In the check's SiO₂ on monolayer WS₂, the barrier for holes is 0.97 eV above one group's measured value. In the check's SiO₂ on multilayer WS₂, the insulator's conduction edge over the channel's valence edge is 0.59 eV above one group's measured value, and the barrier for holes is 0.85 eV above one group's measured value. This design may miss by another amount.", "this_stack": {"electron_barrier_ev": 2.553, "hole_barrier_ev": 3.259, "r2scan_gap_at_one_k_point_ev": 2.419}, "mean_of_all_stacks": {"electron_barrier_ev": 2.603, "hole_barrier_ev": 3.208, "percent_with_a_gap": 100.0}, "partly_crystallised": false, "strongest_bragg_peak_of_the_cations": 0.212, "closest_pair_across_without_hydrogen": {"atoms": "S–O", "angstrom": 2.94}, "hydrogens_on_no_anion": 0, "oxygens_with_two_or_more_hydrogens": 0, "silicons_with_under_four_anions": 0, "quench_ps": 13.8, "structure_from_learned_potential": {"lattice_angstrom": [[10.97, 0.0, 0.0], [-5.485, 9.5, 0.0], [0.0, 0.0, 26.819]], "sites_fractional": [["W", 0.16, 0.6636, 0.0524], ["S", 0.8267, 0.3307, 0.9936], ["S", 0.8274, 0.3298, 0.1102], ["W", 0.3278, 0.9968, 0.0528], ["S", 0.9935, 0.6647, 0.9948], ["S", 0.9938, 0.6631, 0.1112], ["W", 0.1607, 0.1642, 0.0522], ["S", 0.8253, 0.8279, 0.9958], ["S", 0.8269, 0.8318, 0.1111], ["W", 0.3274, 0.4978, 0.052], ["S", 0.9936, 0.1632, 0.9935], ["S", 0.9924, 0.164, 0.1093], ["W", 0.4934, 0.8301, 0.0525], ["S", 0.1608, 0.4975, 0.9936], ["S", 0.1597, 0.4956, 0.1102], ["W", 0.495, 0.3302, 0.0522], ["S", 0.1609, 0.9967, 0.9955], ["S", 0.1609, 0.9988, 0.1111], ["W", 0.6591, 0.6622, 0.0534], ["S", 0.3277, 0.3308, 0.9941], ["S", 0.3287, 0.3319, 0.1094], ["W", 0.8255, 0.9965, 0.0521], ["S", 0.4947, 0.6638, 0.9943], ["S", 0.4923, 0.6633, 0.111], ["W", 0.6598, 0.1632, 0.052], ["S", 0.3267, 0.8302, 0.9942], ["S", 0.3268, 0.8298, 0.1109], ["W", 0.8269, 0.4971, 0.0526], ["S", 0.4929, 0.1628, 0.9939], ["S", 0.4944, 0.164, 0.1107], ["W", 0.9937, 0.8297, 0.0536], ["S", 0.6608, 0.4978, 0.9943], ["S", 0.6602, 0.4961, 0.1111], ["W", 0.9934, 0.3308, 0.0516], ["S", 0.6595, 0.9961, 0.9938], ["S", 0.6605, 0.9976, 0.1105], ["O", 0.027, 0.0041, 0.2582], ["La", 0.3536, 0.2098, 0.824], ["O", 0.474, 0.0907, 0.6798], ["O", 0.6659, 0.3137, 0.6319], ["Si", 0.149, 0.1672, 0.2553], ["O", 0.6682, 0.0699, 0.767], ["O", 0.1231, 0.6316, 0.6125], ["Si", 0.445, 0.6926, 0.8242], ["O", 0.6908, 0.5145, 0.2393], ["Si", 0.0474, 0.8604, 0.8662], ["O", 0.7949, 0.4118, 0.3117], ["O", 0.2575, 0.3447, 0.3865], ["La", 0.0216, 0.1901, 0.8657], ["O", 0.115, 0.0983, 0.5695], ["O", 0.3722, 0.2025, 0.5889], ["Si", 0.6138, 0.1522, 0.6441], ["O", 0.7612, 0.1039, 0.8602], ["O", 0.799, 0.0391, 0.3959], ["La", 0.2357, 0.0615, 0.6598], ["O", 0.3346, 0.6543, 0.5579], ["O", 0.2994, 0.175, 0.2644], ["O", 0.3906, 0.538, 0.484], ["O", 0.3517, 0.6323, 0.8741], ["O", 0.549, 0.827, 0.7133], ["Si", 0.9683, 0.3052, 0.5169], ["O", 0.6563, 0.7461, 0.4919], ["La", 0.7923, 0.8784, 0.6984], ["O", 0.1156, 0.4564, 0.5158], ["Si", 0.4329, 0.219, 0.2987], ["O", 0.133, 0.5862, 0.7095], ["O", 0.3298, 0.6512, 0.7772], ["O", 0.2214, 0.9643, 0.8728], ["O", 0.0096, 0.9043, 0.7145], ["O", 0.1279, 0.7716, 0.7736], ["O", 0.8639, 0.9741, 0.5186], ["O", 0.246, 0.744, 0.4641], ["O", 0.9106, 0.7631, 0.5148], ["O", 0.0065, 0.8971, 0.8117], ["O", 0.6072, 0.3084, 0.4736], ["O", 0.1514, 0.3911, 0.7523], ["O", 0.1263, 0.2578, 0.2982], ["Si", 0.1165, 0.2496, 0.3582], ["O", 0.9544, 0.2113, 0.5644], ["Si", 0.8883, 0.9576, 0.3818], ["O", 0.9206, 0.151, 0.7366], ["O", 0.1569, 0.2045, 0.6885], ["Si", 0.7705, 0.3665, 0.4627], ["O", 0.8398, 0.3367, 0.5145], ["Si", 0.0965, 0.8993, 0.7623], ["O", 0.5928, 0.0653, 0.5924], ["O", 0.4959, 0.0759, 0.8278], ["La", 0.6216, 0.8755, 0.5675], ["O", 0.8769, 0.5255, 0.4501], ["O", 0.8734, 0.8605, 0.4288], ["O", 0.2762, 0.8695, 0.5642], ["O", 0.4803, 0.7606, 0.4258], ["La", 0.708, 0.4499, 0.6992], ["Si", 0.7931, 0.1888, 0.7325], ["O", 0.128, 0.1729, 0.7903], ["O", 0.9248, 0.617, 0.6756], ["O", 0.0502, 0.0843, 0.3761], ["La", 0.468, 0.1083, 0.5289], ["O", 0.8569, 0.9708, 0.6139], ["O", 0.7736, 0.79, 0.2378], ["Si", 0.4056, 0.9808, 0.3584], ["La", 0.3964, 0.9185, 0.7456], ["O", 0.1513, 0.2394, 0.203], ["Si", 0.0959, 0.2256, 0.7391], ["O", 0.237, 0.2484, 0.8813], ["Si", 0.2445, 0.5449, 0.7306], ["O", 0.2554, 0.8524, 0.3396], ["Si", 0.8593, 0.9329, 0.2716], ["O", 0.9815, 0.9404, 0.9001], ["O", 0.0532, 0.4337, 0.8651], ["O", 0.8279, 0.3452, 0.7454], ["O", 0.2022, 0.8352, 0.6745], ["O", 0.2582, 0.0338, 0.7548], ["O", 0.6771, 0.6485, 0.7289], ["O", 0.5294, 0.8624, 0.8253], ["O", 0.3549, 0.5638, 0.6871], ["O", 0.9688, 0.2236, 0.4665], ["La", 0.7496, 0.1785, 0.3078], ["O", 0.9887, 0.2861, 0.3698], ["Si", 0.8318, 0.8301, 0.4872], ["O", 0.7362, 0.1387, 0.6757], ["Si", 0.2811, 0.5061, 0.529], ["Si", 0.4784, 0.7175, 0.6685], ["Si", 0.6676, 0.4115, 0.2847], ["O", 0.4248, 0.9767, 0.4187], ["O", 0.5095, 0.9244, 0.5009], ["La", 0.0465, 0.6635, 0.5066], ["O", 0.7576, 0.5539, 0.8019], ["Si", 0.623, 0.0403, 0.8278], ["O", 0.5057, 0.3992, 0.7683], ["Si", 0.4097, 0.8446, 0.4529], ["La", 0.9638, 0.5524, 0.8091], ["O", 0.2748, 0.3767, 0.5598], ["Si", 0.5266, 0.6556, 0.4507], ["Si", 0.8825, 0.2013, 0.4158], ["O", 0.3139, 0.2071, 0.4956], ["O", 0.5676, 0.2367, 0.2656], ["O", 0.5255, 0.3826, 0.3203], ["O", 0.4067, 0.793, 0.6347], ["Si", 0.0873, 0.6705, 0.6697], ["Si", 0.9532, 0.0621, 0.5688], ["O", 0.8335, 0.8753, 0.3298], ["O", 0.7707, 0.2548, 0.42], ["O", 0.0013, 0.7014, 0.8757], ["La", 0.4408, 0.3366, 0.4186], ["O", 0.5401, 0.0024, 0.3292], ["O", 0.8124, 0.0473, 0.2634], ["O", 0.3923, 0.1254, 0.3498], ["Si", 0.2819, 0.7465, 0.5934], ["O", 0.5714, 0.5714, 0.4151], ["O", 0.5997, 0.7227, 0.6336], ["O", 0.5515, 0.6329, 0.8167], ["Si", 0.6217, 0.5615, 0.7818], ["Si", 0.2729, 0.2281, 0.5511], ["H", 0.2531, 0.77, 0.3263], ["H", 0.7233, 0.615, 0.2434], ["H", 0.2347, 0.2771, 0.1825], ["H", 0.7837, 0.8063, 0.2022], ["H", 0.0453, 0.4623, 0.8985], ["H", 0.0114, 0.9501, 0.9345], ["H", 0.2552, 0.5543, 0.8709], ["H", 0.2787, 0.9207, 0.8727]]}, "structure_after_r2scan": {"lattice_angstrom": [[10.97, 0.0, 0.0], [-5.485, 9.5, 0.0], [0.0, 0.0, 26.819]], "sites_fractional": [["W", 0.1328, 0.6725, 0.0523], ["S", 0.7993, 0.3397, 0.9933], ["S", 0.8002, 0.3388, 0.1104], ["W", 0.3005, 0.0059, 0.0525], ["S", 0.9664, 0.6734, 0.9942], ["S", 0.9665, 0.6718, 0.1114], ["W", 0.1332, 0.1731, 0.0521], ["S", 0.798, 0.8377, 0.9955], ["S", 0.799, 0.8397, 0.111], ["W", 0.3003, 0.5068, 0.0517], ["S", 0.9666, 0.1719, 0.9927], ["S", 0.9654, 0.1728, 0.11], ["W", 0.4666, 0.8392, 0.0522], ["S", 0.1333, 0.5067, 0.9932], ["S", 0.1326, 0.5047, 0.1103], ["W", 0.4675, 0.3392, 0.0519], ["S", 0.1344, 0.0064, 0.995], ["S", 0.1344, 0.0072, 0.1112], ["W", 0.6317, 0.6708, 0.0529], ["S", 0.3005, 0.3398, 0.9934], ["S", 0.3018, 0.3409, 0.1095], ["W", 0.799, 0.0067, 0.0521], ["S", 0.4675, 0.673, 0.9937], ["S", 0.4654, 0.6722, 0.111], ["W", 0.6329, 0.1724, 0.0518], ["S", 0.2997, 0.8389, 0.9938], ["S", 0.3, 0.8389, 0.1109], ["W", 0.8, 0.5061, 0.0524], ["S", 0.466, 0.1719, 0.9932], ["S", 0.4673, 0.1729, 0.1107], ["W", 0.9672, 0.8392, 0.0533], ["S", 0.6335, 0.5063, 0.9936], ["S", 0.633, 0.5046, 0.111], ["W", 0.9661, 0.3389, 0.0514], ["S", 0.6324, 0.0055, 0.9933], ["S", 0.6329, 0.0065, 0.1107], ["O", 0.0307, 0.986, 0.2608], ["La", 0.3588, 0.2111, 0.8272], ["O", 0.4862, 0.089, 0.6804], ["O", 0.679, 0.3088, 0.6324], ["Si", 0.1525, 0.1479, 0.2548], ["O", 0.6588, 0.0628, 0.7701], ["O", 0.1323, 0.6359, 0.6133], ["Si", 0.4521, 0.6827, 0.826], ["O", 0.7003, 0.518, 0.2385], ["Si", 0.0756, 0.8744, 0.8728], ["O", 0.7924, 0.4117, 0.314], ["O", 0.2603, 0.3303, 0.3893], ["La", 0.0141, 0.168, 0.859], ["O", 0.1228, 0.0894, 0.566], ["O", 0.3813, 0.2049, 0.5885], ["Si", 0.6286, 0.1482, 0.6465], ["O", 0.7522, 0.0859, 0.8627], ["O", 0.8044, 0.0329, 0.396], ["La", 0.2486, 0.08, 0.6619], ["O", 0.3402, 0.6455, 0.5584], ["O", 0.3055, 0.1575, 0.258], ["O", 0.3916, 0.537, 0.4813], ["O", 0.3623, 0.6133, 0.8762], ["O", 0.5521, 0.82, 0.7142], ["Si", 0.9744, 0.2987, 0.5155], ["O", 0.6614, 0.7336, 0.493], ["La", 0.8009, 0.8851, 0.6984], ["O", 0.1181, 0.4544, 0.515], ["Si", 0.4386, 0.2111, 0.2935], ["O", 0.1986, 0.6459, 0.7088], ["O", 0.3355, 0.6223, 0.7801], ["O", 0.2412, 0.974, 0.8905], ["O", 0.0117, 0.9115, 0.7225], ["O", 0.1426, 0.786, 0.7745], ["O", 0.8686, 0.9675, 0.5176], ["O", 0.2705, 0.7522, 0.4603], ["O", 0.92, 0.7597, 0.5147], ["O", 0.0683, 0.9479, 0.8195], ["O", 0.6205, 0.3095, 0.471], ["O", 0.1231, 0.3966, 0.7366], ["O", 0.1489, 0.2476, 0.2986], ["Si", 0.1245, 0.2366, 0.358], ["O", 0.9662, 0.207, 0.563], ["Si", 0.889, 0.9476, 0.3817], ["O", 0.9171, 0.1447, 0.7483], ["O", 0.1284, 0.1925, 0.6841], ["Si", 0.7836, 0.3622, 0.4614], ["O", 0.8357, 0.3141, 0.5133], ["Si", 0.1164, 0.9169, 0.7651], ["O", 0.61, 0.0595, 0.5953], ["O", 0.49, 0.0694, 0.833], ["La", 0.6297, 0.8685, 0.5668], ["O", 0.8988, 0.5205, 0.4519], ["O", 0.8737, 0.8499, 0.4286], ["O", 0.2945, 0.8663, 0.5608], ["O", 0.5037, 0.7657, 0.4251], ["La", 0.7153, 0.4473, 0.7003], ["Si", 0.7902, 0.1826, 0.7386], ["O", 0.1611, 0.2162, 0.7856], ["O", 0.9442, 0.6054, 0.6855], ["O", 0.0522, 0.0704, 0.375], ["La", 0.4968, 0.1204, 0.5324], ["O", 0.8659, 0.9664, 0.6129], ["O", 0.7687, 0.7885, 0.238], ["Si", 0.4192, 0.9771, 0.3545], ["La", 0.3964, 0.9094, 0.7435], ["O", 0.1364, 0.2086, 0.2021], ["Si", 0.0913, 0.2336, 0.7362], ["O", 0.2245, 0.2312, 0.8827], ["Si", 0.2586, 0.5468, 0.7282], ["O", 0.266, 0.8481, 0.339], ["Si", 0.8638, 0.9261, 0.2732], ["O", 0.9755, 0.9262, 0.9011], ["O", 0.0529, 0.4173, 0.8597], ["O", 0.8232, 0.339, 0.7501], ["O", 0.1972, 0.8522, 0.6689], ["O", 0.2761, 0.0476, 0.7525], ["O", 0.6878, 0.6505, 0.7285], ["O", 0.5158, 0.8514, 0.8256], ["O", 0.369, 0.5541, 0.6865], ["O", 0.9804, 0.2217, 0.4645], ["La", 0.7599, 0.1829, 0.3062], ["O", 0.9975, 0.2757, 0.367], ["Si", 0.8366, 0.8219, 0.4873], ["O", 0.7478, 0.1342, 0.6803], ["Si", 0.284, 0.5007, 0.527], ["Si", 0.4871, 0.7123, 0.6685], ["Si", 0.6701, 0.4115, 0.2834], ["O", 0.4508, 0.982, 0.4141], ["O", 0.5307, 0.9352, 0.4992], ["La", 0.0718, 0.6784, 0.5029], ["O", 0.7786, 0.5675, 0.8016], ["Si", 0.613, 0.0289, 0.831], ["O", 0.5226, 0.4047, 0.7714], ["Si", 0.435, 0.854, 0.4506], ["La", 0.9803, 0.5588, 0.8076], ["O", 0.2771, 0.3675, 0.5553], ["Si", 0.5342, 0.6493, 0.4501], ["Si", 0.8921, 0.1964, 0.414], ["O", 0.3294, 0.1991, 0.4943], ["O", 0.5786, 0.2393, 0.2615], ["O", 0.5207, 0.375, 0.3154], ["O", 0.4128, 0.7873, 0.6352], ["Si", 0.1048, 0.6839, 0.67], ["Si", 0.9616, 0.0564, 0.5674], ["O", 0.8313, 0.8627, 0.3303], ["O", 0.784, 0.2547, 0.417], ["O", 0.0252, 0.712, 0.8735], ["La", 0.4505, 0.3262, 0.4161], ["O", 0.5507, 0.9997, 0.3229], ["O", 0.8337, 0.0527, 0.2663], ["O", 0.4023, 0.1193, 0.3449], ["Si", 0.292, 0.7434, 0.5927], ["O", 0.5761, 0.5614, 0.4151], ["O", 0.6098, 0.7217, 0.6335], ["O", 0.5756, 0.6446, 0.8188], ["Si", 0.6386, 0.5687, 0.7826], ["Si", 0.2803, 0.2207, 0.5483], ["H", 0.2446, 0.7521, 0.3414], ["H", 0.729, 0.6178, 0.2424], ["H", 0.2201, 0.2848, 0.1876], ["H", 0.7702, 0.8079, 0.2028], ["H", 0.0462, 0.4415, 0.894], ["H", 0.9382, 0.8905, 0.9338], ["H", 0.2655, 0.5377, 0.8715], ["H", 0.3092, 0.9449, 0.884]]}, "definitions": "The barrier for holes is the channel's valence edge less the insulator's, and that for electrons is the insulator's conduction edge less the channel's. By our own rule, the glass's valence edge passes over one filled level for every 20 anions, which in oxides usually puts it 0.2 to 0.7 eV under the highest, and with nitrogen can put it further. Its conduction edge passes over up to as many empty levels that are spread over fewer than ten atoms.", "run_times": ["r²SCAN and HSE06 on the channel in our DFT code, 2 runs (3 to 12 atoms): 22 to 28 s each on 16 vCPUs (AMD EPYC, Intel Xeon).", "melt, quench and vibrations of the glass with PET-MAD, 6 runs (114 atoms): 1,766 to 1,977 s each on 4 vCPUs (AMD EPYC).", "r²SCAN relaxation of the glass in our DFT code, 6 runs (114 atoms): 134 to 541 s each on 16 vCPUs (AMD EPYC, Intel Xeon).", "levels of the glass in our DFT code, once with HSE06 and twice with dielectric-dependent PBE0, 6 runs (114 atoms): 305 to 503 s each on 16 vCPUs (AMD EPYC, Intel Xeon).", "melt and quench of the film with PET-MAD, 16 runs (126 atoms): 1,915 to 2,377 s each on 4 vCPUs (AMD EPYC).", "relaxation of the sheet on the film with PET-MAD and D3, 16 runs (162 atoms): 507 to 675 s each on 4 vCPUs (AMD EPYC).", "r²SCAN+rVV10 relaxation of the stack in our DFT code, 16 runs (162 atoms): 67 to 186 s each on 16 vCPUs (AMD EPYC, Intel Xeon)."]}